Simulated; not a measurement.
{"property": "core-level binding energies and their shifts (XPS)", "surface": "α-cristobalite SiO₂(101) with 4.9 single silanols per nm²", "species": "SiF2 (silicon difluoride), adsorbed whole. Its Si is bonded to 1 O of the surface. It accepts 2 hydrogen bonds.", "structure_from": "r²SCAN+rVV10 in our DFT code relaxed it, after a search with a learned potential. It's the lowest structure found in which the adsorbate stays whole, but the search also met a lower product of a reaction. In that functional it lies at -0.80 eV from the clean slab and the free adsorbate.", "series": ["Core levels after adsorption of SiFx on α-cristobalite SiO₂(101) with 4.9 single silanols per nm², changing the number of F", "Core levels after adsorption of SiF2 on hydroxylated crystalline oxides, changing the oxide", "Core levels after adsorption of SiF2 on hydroxylated SiO₂, changing its form and face", "Core levels after adsorption of SiF2 on the metals, nitrides and oxides that meet in selective deposition, changing the surface"], "slab": "The slab was cut from the bulk crystal, with two sheets of tetrahedra. Its lowest layers are held at the bulk's places, and their cut bonds are capped with H. Its top was annealed with the learned potential PET-MAD-S 1.6, and r²SCAN+rVV10 then chose among several forms. Here its cell has 64 O, 33 Si, 16 H and 2 F in all, on 1.63 nm², which makes 0.61 of the added species per nm².", "definition": "A binding energy is the energy that takes one electron out of that atom's core shell, with the other electrons relaxed and the nuclei held, as in the main line of an X-ray photoelectron spectrum (XPS). It counts from the clean face's vacuum level, with the substrate's own lines held where they are on the clean face, as spectra are aligned in practice. A measured spectrum counts from the sample's Fermi level, and so lies several eV lower, so it's the distances between the lines here, the substrate's included, that compare with one. A shift is this line less the other, so that a positive one is a higher binding energy. Its initial-state part is the change in the depth of the shell's Kohn–Sham level without a hole, and its final-state part is the rest, which is negative where the hole is better screened. Satellites, multiplets and vibrations are left out.", "method": "Plane-wave PAW DFT in VASP 6.6.1, in r²SCAN, HSE06 and PBEsol, all on that one structure, with a cutoff of 450 eV, real-space projectors, Gaussian smearing of 0.05 eV, the Γ point, and the Coulomb kernel cut off across the vacuum. The PAW files are O, Si_GW, H and F. Each energy is the difference of two self-consistent total energies, with and without the hole (ΔSCF). The hole is spherical and has no spin, and the rest of the core is frozen. The runs have no spin. The electron leaves the slab. Our own classical correction turns the thin slab, with a hole in every cell, into a thick solid with one hole. It treats the hole as a charge in a layered dielectric (after Komsa and Pasquarello, Phys. Rev. Lett. 110, 095505, 2013), whose permittivity is the slab's own answer to a field in r²SCAN. With a hole the bands' fillings are held, with few or no empty bands, so VASP's warnings of too few bands and of their order are expected. The energy is minimised until a step gains under 3 meV, or for at most 16 steps (twice, if those still gain over 30), in PBEsol from the ground state's orbitals, and then in each other functional from the last one's. That aims at the state which grows out of the ground state, though where the hole pulls an empty level down, electrons can drift into it. Charges are Bader's, from critic2, and count the hole's own. They're only a rough guide to a shift, since a hole makes its atom's basin swell, and the border between two atoms of one element moves easily. So a species' gain of Bader electrons overstates what the hole draws from the slab, most of all where its atom is bonded to the surface. A bond here is a distance within about 0.4 Å of the sum of two covalent radii.", "scale": "The calculation gives only differences, so each functional is made to match one measured line of each element, which no shift depends on: Si 2p3/2 at 107.1 eV in SiH4 gas (our estimate from the 107.3 eV that Ozaki et al., 2016 give for Si 2p, which we take for the doublet's centre); F 1s at 694.31 eV in HF gas (as given by Beach, 1985); O 1s at 539.9 eV in H2O gas (as given by Ozaki et al., 2016).", "known_errors": "Our lab check was on OH, water and small molecules on oxides, half of them on TiO₂. r²SCAN missed 14 measured shifts between two lines of one element in one sample by 0.30 eV on average, or 11% of their mean size (HSE06 by 0.31 eV and PBEsol by 0.29 eV), and by 1.1 at most, and had the right sign in 14 of the 14 of 0.2 eV or more. It missed 4 distances between lines of unlike elements by 0.34 eV on average, or 0.16% (HSE06 by 0.26 eV and PBEsol by 0.53 eV), and by 0.5 at most. That met our own marks. It had no case like this one, with such a species on this sort of substrate, so these values' errors may be larger. On the molecules by which we chose the PAW files, r²SCAN's shifts differed on average from those of all-electron PySCF, whose whole core relaxes, by 0.18 eV for Si (7%; 6 molecules; 0.11 eV in the final-state part alone), 0.03 eV for F (3%; 8 molecules; 0.01 eV in the final-state part alone) and 0.03 eV for O (2%; 8 molecules; 0.05 eV in the final-state part alone). In tests on a few insulators and semiconductors, a line moved by 0.03 eV on average and 0.16 at most with the holes twice as far apart, at the same coverage (21 holes, in PBEsol); by 0.03 eV on average and 0.10 at most with a thicker slab (9 holes, in PBEsol); by 0.01 eV on average and 0.08 at most with a finer k-mesh (15 holes, in PBEsol); by 0.03 eV on average and 0.13 at most with a cutoff of 600 eV and exact projectors (9 holes, in r²SCAN). Between our thin slabs of one compound, the distance of the substrate's own lines from each other varies by up to about 0.4 eV (0.7 in SrTiO₃). No shift of a surface species from a free molecule was checked against measurements, and such a one also has the error of the face's vacuum level. The lines are for this coverage, and include the field of the species in the other cells. In three PBEsol tests outside metals, a quarter of the coverage moved a line by 0.14 to 0.37 eV, or 14 to 27% of the species' change to the vacuum level. A line also depends on its structure: bonds 0.02 Å shorter moved one molecule's Hf 4f by 0.22 eV.", "substrate": {"about": "Its own lines are of a hole on one atom near the clean slab's middle, which is only 4 Å under its outermost atoms, moved by their initial-state shifts to the mean of that element's atoms there.", "binding_energy_eV": {"Si 2p3/2": {"r²SCAN": 108.64, "HSE06": 108.69, "PBEsol": 108.4}, "O 1s": {"r²SCAN": 537.97, "HSE06": 537.95, "PBEsol": 537.94}}, "electronic_permittivity_in_the_slab's_middle_in_r²SCAN": 2.2, "change_of_the_vacuum_level_from_the_clean_face's_in_r²SCAN_eV": 0.18}, "lines": [{"line": "Si 2p3/2", "atom": "Si1", "which_is": "Si in SiF2, bonded to 2 F, and to O of the surface", "atoms_like_it_with_itself": 1, "bond_lengths_ang": {"F": [1.64, 1.65], "surface O": [2.07]}, "height_over_the_clean_face's_outermost_heavy_atom_ang": 1.9, "binding_energy_eV": {"r²SCAN": 108.44, "HSE06": 108.61, "PBEsol": 108.38}, "shifts": [{"from": "the substrate's own line", "eV": {"r²SCAN": -0.2, "HSE06": -0.08, "PBEsol": -0.02}, "initial-state_part_in_r²SCAN_eV": -0.7, "final-state_part_in_r²SCAN_eV": 0.5}, {"from": "free SiF2's Si bonded to 2 F", "eV": {"r²SCAN": -1.76, "HSE06": -1.74, "PBEsol": -1.8}, "initial-state_part_in_r²SCAN_eV": -0.5, "final-state_part_in_r²SCAN_eV": -1.26}], "in_r²SCAN": {"bader_charge_without_and_with_the_hole_e": [1.73, 2.17], "species'_gain_of_bader_electrons_with_the_hole": 0.24, "correction_for_the_hole's_images_already_included_eV": 2.23}}, {"line": "F 1s", "atom": "F2", "which_is": "F in SiF2, bonded to Si", "atoms_like_it_with_itself": 2, "bond_lengths_ang": {"Si": [1.64]}, "hydrogen_bonds": ["accepted from O, 1.98 Å from the H"], "height_over_the_clean_face's_outermost_heavy_atom_ang": 1.1, "binding_energy_eV": {"r²SCAN": 691.76, "HSE06": 691.66, "PBEsol": 691.71}, "shifts": [{"from": "free SiF2's F bonded to Si", "eV": {"r²SCAN": -1.46, "HSE06": -1.45, "PBEsol": -1.5}, "initial-state_part_in_r²SCAN_eV": -0.42, "final-state_part_in_r²SCAN_eV": -1.04}], "in_r²SCAN": {"bader_charge_without_and_with_the_hole_e": [-0.87, -0.06], "species'_gain_of_bader_electrons_with_the_hole": 0.09, "correction_for_the_hole's_images_already_included_eV": 2.19}}, {"line": "O 1s", "atom": "O3", "which_is": "surface O bonded to H and Si, and to Si of the species", "atoms_like_it_with_itself": 1, "bond_lengths_ang": {"H": [0.98], "Si": [1.68], "species Si": [2.07]}, "hydrogen_bonds": ["donated to O, 2.24 Å from the H"], "height_over_the_clean_face's_outermost_heavy_atom_ang": 0.0, "binding_energy_eV": {"r²SCAN": 539.54, "HSE06": 539.52, "PBEsol": 539.44}, "shifts": [{"from": "the substrate's own line", "eV": {"r²SCAN": 1.57, "HSE06": 1.56, "PBEsol": 1.5}, "initial-state_part_in_r²SCAN_eV": 1.45, "final-state_part_in_r²SCAN_eV": 0.12}], "in_r²SCAN": {"bader_charge_without_and_with_the_hole_e": [-1.52, -0.93], "correction_for_the_hole's_images_already_included_eV": 2.09}}], "agreement_of_the_functionals": {"shifts_whose_sign_they_agree_on": 3, "shifts_whose_sign_they_disagree_on": 0, "other_shifts_within_0.1_eV_of_zero_in_one_or_more": 1, "their_mean_span": "0.09 eV, or 7% of the shifts' mean size"}, "clean_face's_top_atoms'_binding_energies_in_r²SCAN_eV": ["O bonded to H and Si, 0.3 Å deep: 538.52", "Si bonded to 4 O, 1.4 Å deep: 108.74", "O bonded to 2 Si, 1.3 Å deep: 538.13", "Si bonded to 4 O, 1.8 Å deep: 108.64", "O bonded to 2 Si, 1.9 Å deep: 538.04", "Si bonded to 4 O, 2.3 Å deep: 108.73", "O bonded to 2 Si, 2.9 Å deep: 537.98", "Si bonded to 4 O, 2.9 Å deep: 108.63"], "structure": {"about": "In Å, with z along the outward normal. The atoms with lines are numbered, and the rest of the species and the slab's nearest atoms follow.", "cell_ang": [[12.857, 0.0, 0.0], [-2.052, 12.692, 0.0], [0.0, 0.0, 21.0]], "atoms": ["Si1 0.00 0.00 0.00", "F2 -0.84 1.21 -0.73", "O3 0.74 -0.58 -1.85", "F -1.14 -1.18 -0.18", "H 0.79 -1.56 -1.90", "Si 0.94 0.21 -3.31", "H -2.38 -1.03 -1.47", "H -2.45 2.16 -1.38", "O 1.13 -0.95 -4.40", "O -0.40 1.04 -3.62", "O 2.20 1.20 -3.19", "O -2.96 -0.73 -2.19", "O -3.11 2.75 -1.77", "O 1.05 -3.76 -2.23", "H 1.93 -3.85 -1.84", "O 3.32 -2.11 -3.63"]}, "run_times": ["the ground state of a slab in VASP, in PBEsol and then r²SCAN and then HSE06, with its answer to a field (115 atoms): 884 s on 16 vCPUs (Intel Xeon).", "a core hole of a slab in VASP, in PBEsol and then r²SCAN and then HSE06, 3 runs (115 atoms): 508 to 892 s each on 16 vCPUs (AMD EPYC, Intel Xeon)."]}